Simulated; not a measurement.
{"what": "the S 2p XPS line, atom by atom", "series": ["the S 2p line in this stack, by the atom's bonds and depth, with typical atoms of the commonest and the most unlike bondings", "the core lines of amorphous HfO₂ on monolayer MoS₂ and of stacks of the same bonding, by the sheet's metal", "the S 2p line of S in each bonding at an interface, from that of the monolayer WS₂ there, by the stack"], "stack": "amorphous HfO₂ on monolayer WS₂", "model": "The clean cell has 198 atoms and is 12.7 × 11.0 Å in the plane. It repeats 6 Å of monolayer WS₂ and 13 Å of amorphous HfO₂, with no vacuum. The periodic stack alternates unstrained monolayer WS₂ with amorphous HfO₂, whose outermost O atoms are 11 Å apart, across van der Waals gaps. One S atom has a weak bond of 2.9 Å to an exposed Hf. The oxide's faces have 2.9 hydroxyl groups per nm². The oxide was melted and quenched alone, between flat walls, on the learned potential NEP89, and then annealed on the learned potential PET-MAD, while a restraint kept the film from polarising along the normal. This one was chosen from 8 that r²SCAN+rVV10 relaxed, by their energies, gaps, built-in fields and odd coordinations. It was made with Mo, of which W then replaced all. r²SCAN+rVV10 aged it by keeping whichever of 294 local disturbances lowered it without ordering the glass further, and relaxed its atoms and its period. It is one model of many possible local structures.", "method": "XPS binding energies by ΔSCF in VASP 6.6.1, with plane waves to 420 eV and PAW potentials, in the screened hybrid HSE06, the meta-GGA r²SCAN and the GGA PBEsol, each self-consistent. A binding energy is the total energy with one core electron taken from one atom, less the ground state's, with the atoms held. The valence electrons relax about the hole. The hole is spherical and has no spin, and the other core electrons are frozen, so there are no multiplets, spin–orbit splittings, satellites or widths. The structures were relaxed beforehand in our DFT code's HSE06 with D3(BJ). The runs have the one k-point (¼, ¼, ¼). The electron leaves the cell, and the hole's periodic images are removed by this study's own solution of Komsa and Pasquarello's model, with the layers' calculated optical permittivities. That leaves a lone hole at its nearest interface, with the thick layer on each side going on for ever, and with any layer of under 8.5 Å between them as it is. No layer has free carriers. That model has 0.9 Å of vacuum on each side of the monolayer, which best fitted the calculated potential about holes in such stacks. The PAW files are H, Hf_sv_GW, O, S_GW and W_sv_GW. VASP's warning from BRMIX comes once, as a charged cell's run starts from neutral atoms' densities, and is harmless there. Where mixing didn't settle, a run went on by direct minimisation, and any error from FEXCP is that first try's.", "known_errors": "Against measurements, this study's HSE06 values (r²SCAN's at metals) were off on average by 0.32 eV (28.4%) in 55 shifts of atoms at interfaces or defects (with the right sign in 50 of the 51 of 0.3 eV or more), 0.33 eV (12.1%) in 16 shifts between layers (with the right sign in 16 of the 16 of 0.3 eV or more) and 0.42 eV (42% of a typical shift of 1 eV) in 38 lines counted from another element's or from a metal's Fermi level. Our marks are 25% with nine right signs in ten for each of the first two groups, and 0.5 eV for the third. By those, the first misses. Without GeO₂'s values, whose miss led us to change Ge's PAW file, the first group was 0.29 eV (26.6%) off, and the first misses. 49 more measured values have no calculated one. A measured peak's assignment to a bonding is itself often inferred, and some were measured on another shell, as Ga's and Ge's 3d. As a test of the frozen core, HSE06's shifts between gas molecules were set against all-electron ΔSCF in PySCF: S 2p was, on average over 2 shifts, 0.52 eV (7%) too large. In r²SCAN, a cell of twice the area moved six shifts in three clean stacks by up to 0.04 eV (4% of a shift of 1 eV), and a 4 × 4 mesh of k-points by up to 0.01. A shift between two layers includes this model's interface dipole. Its error can only be judged from the band offsets, which have the functional's own error too.", "conventions": "A shift is positive where the binding energy is higher, and counts from a layer's mean line in the clean stack: S 2p from that of the monolayer WS₂. A mean line is that of the layer's regular inner atoms, with their mean initial state and the mean screening of up to three of them. A shift's initial-state part is that of the core's Kohn–Sham level in the ground state, and its final-state part is the rest, which comes from how the hole is screened. Each binding energy is calculated as a difference from the same line in a gas, and put on an absolute scale by the measured S 2p₃/₂ at 170.2 eV in H₂S (as given in Jolly, Lawrence Berkeley Laboratory report LBL-2565, 1974). A shift uses no measured value. The valence edge of monolayer WS₂ is the lone sheet's, at the layer's middle in the clean stack, in each functional's own bands, and a crystal's includes spin–orbit coupling. Its distance from this cell's last filled level is our DFT code's, with r²SCAN's for PBEsol. A measurement from the Fermi level is higher by that level's height over the edge. An IAO charge is an atom's charge in our DFT code's intrinsic atomic orbitals, in HSE06, without the hole. Atoms keep their numbers in the clean stack. A depth counts from the plane that divides two layers, which an interface's own atoms can lie on either side of. Interface 1 is monolayer WS₂ under amorphous HfO₂. Interface 2 is monolayer WS₂ over amorphous HfO₂.", "mean_lines": [{"line": "S 2p", "layer": "monolayer WS₂", "inner_atoms": 31, "of_which_a_hole_counts_in_the_mean": 1, "shift_eV": "the zero", "S 2p₃/₂ binding energy from the valence edge of monolayer WS₂, eV": {"HSE06": 161.3, "r²SCAN": 161.44, "PBEsol": 161.71}, "standard_deviation_of_their_initial_state_shifts_in_PBEsol_eV": 0.07, "slope_of_the_layer's_initial_state_shifts_along_z_in_PBEsol_eV_per_nm": -0.07, "part of the line that is screening by the other layers, in the continuum model, eV": 0.13}], "atoms_with_a_hole": [{"atom": "S30", "place": "1.5 Å into the monolayer WS₂ from interface 1", "bonds_angstrom": {"W29": 2.393, "W41": 2.402, "W1": 2.411, "Hf70": 2.942}, "iao_charge": -0.21, "S 2p shift, eV": {"HSE06": 0.35, "r²SCAN": 0.34, "PBEsol": 0.33}, "parts_of_PBEsol's_shift_eV": {"initial_state": 0.34, "final_state": -0.01}}, {"atom": "S25", "place": "1.6 Å into the monolayer WS₂ from interface 2", "bonds_angstrom": {"W23": 2.387, "W38": 2.389, "W35": 2.396}, "bond_angles_degrees": [83, 83, 83], "iao_charge": -0.21, "S 2p shift, eV": {"HSE06": 0.0, "r²SCAN": 0.01, "PBEsol": 0.01}, "parts_of_PBEsol's_shift_eV": {"initial_state": 0.01, "final_state": 0.0}}], "agreement_of_the_functionals_on_those_shifts": {"margin": 0.1, "all methods": {"on_each_atom's_sign": {"agree": 1, "disagree": 0, "too_close_to_tell": 1}, "on_each_pair's_order": {"agree": 1, "disagree": 0}}, "r²SCAN against HSE06": {"on_each_atom's_sign": {"agree": 1, "disagree": 0, "too_close_to_tell": 1}, "on_each_pair's_order": {"agree": 1, "disagree": 0}, "mean_difference": 0.0, "mean_absolute_difference_as_percent_of_the_mean_size": 5.7, "mean_absolute_difference_in_changes_between_atoms_as_percent_of_their_mean_size": 5.7}, "PBEsol against HSE06": {"on_each_atom's_sign": {"agree": 1, "disagree": 0, "too_close_to_tell": 1}, "on_each_pair's_order": {"agree": 1, "disagree": 0}, "mean_difference": -0.005, "mean_absolute_difference_as_percent_of_the_mean_size": 8.6, "mean_absolute_difference_in_changes_between_atoms_as_percent_of_their_mean_size": 8.6}}, "PBEsol's initial-state shifts of all the S atoms, with no hole": [{"layer": "monolayer WS₂", "bonded_to": "three W and one Hf", "atoms": 1, "mean_eV": 0.34}, {"layer": "monolayer WS₂", "bonded_to": "three W", "atoms": 31, "mean_eV": 0.0, "range_eV": [-0.11, 0.15]}], "median minutes for one hole on 32 CPUs, with each functional starting from the last one's orbitals": {"PBEsol": 3.8, "r²SCAN": 6.2, "HSE06": 28.8}, "run_times": ["single points of the ground state in VASP, in PBEsol, then r²SCAN, then HSE06 (198 atoms): 2,594 s on 32 vCPUs (AMD EPYC).", "single points with a core hole in VASP, in PBEsol, then r²SCAN, then HSE06, 2 runs (198 atoms): 1,482 to 3,171 s each on 32 vCPUs (AMD EPYC, Intel Xeon)."]}